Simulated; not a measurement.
{"formula": "Hf3VRu4", "space_group": "P4/mmm", "property": "magnetic ground state among collinear orders", "method": {"name": "r²SCAN", "program": "dft", "known_error": "On metals of V to Ni other than oxides and halides in our tests, it told rightly whether a magnet has a net moment or is an antiferromagnet in 82 of 96, made strong magnets' net moments 14% too large on average, and gave moments to 13 of 22 that have no magnetic order. Its competing phases and elements may have used any of our builds. Put on one zero, their energies agreed within 0.13 meV per atom in nine of ten, but about one magnetic run in fifty ended in another state."}, "notes": ["The moments are spins alone, and a site's is that within a sphere whose radius is about 0.4 of its atom's shortest bond.", "The values with spin–orbit coupling rest on a further run, with no atom moved and the spins started along c. All the others leave it out.", "Plain r²SCAN's moments in the antiferromagnetic metals that we tested were about right where the measured ones are large, but 1 to 2 μB too high where those are about 2 μB or less. Plain r²SCAN also gives moments, small or large, to many metals that have no magnetic order."], "caution": "Some of these results are doubtful; see the notes after them.", "structure": {"cell": {"a": 3.189, "c": 12.611}, "sites": [["Hf", "1a", 0, 0, 0], ["Hf", "2g", 0, 0, 0.2587], ["V", "1b", 0, 0, 0.5], ["Ru", "2h", 0.5, 0.5, 0.1285], ["Ru", "2h", 0.5, 0.5, 0.3854]], "relaxed_in": "r²SCAN", "starting_structure": "a calculated one from the Alexandria database"}, "values": {"magnetic_order": "antiferromagnetic", "kind_of_order_is_decided_in_this_method": true, "net_moment_μB_per_formula_unit": 0.0, "site_moments_μB": {"V": [1.08, -1.08]}, "with_spin_orbit": {"sizes_of_spin_moments_μB": {"V": 1.07}}, "without_it_on_the_same_k_points": {"sizes_of_spin_moments_μB": {"V": 1.07}}, "list_of_orders": [{"order": "spins opposed in half of the V–V pairs at 3.19 Å, all at 4.51 Å and half at 12.60 Å", "energy_meV_per_magnetic_atom": -51}, {"order": "the ground state's order (spins opposed in half of the V–V pairs at 3.19 Å, all at 4.51 Å and all at 12.60 Å)", "energy_meV_per_magnetic_atom": -51}, {"order": "spins opposed in half of the V–V pairs at 3.19 Å, all at 4.51 Å and none at 12.60 Å", "energy_meV_per_magnetic_atom": -47}, {"order": "spins opposed in half of the V–V pairs at 3.19 Å, half at 4.51 Å and none at 12.60 Å", "energy_meV_per_magnetic_atom": -25}, {"order": "parallel spins", "energy_meV_per_magnetic_atom": 0}, {"order": "spins opposed in all of the V–V pairs at 3.19 Å, none at 4.51 Å and none at 12.60 Å", "energy_meV_per_magnetic_atom": 17.0}]}, "ground_state": {"method": "r²SCAN", "program": "dft", "energy_above_hull_meV_per_atom": 52}, "notes_on_the_results": {"notes": ["By their coarse meshes of k-points, the list's energies can be several meV off.", "Spins are opposed in half of the V–V pairs at 3.19 Å and in all at 4.51 Å. The spins form alternating (101) layers, 3.1 Å apart.", "This is the lowest state found from nine collinear starts. The list's distances and energies, per V, are from rougher runs with fewer k-points, on the structure relaxed from parallel spins. With the two compared states relaxed and with the full k-points, this state lies 55 meV per V below parallel spins. The order that is lowest in the list ends 0.8 meV per V above this one. The list leaves out further states, from +0.5 up."]}}